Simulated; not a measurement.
{"formula": "Ba8RhPt2Sn", "space_group": "Cmmm", "property": "Bader charges", "method": {"name": "r²SCAN, with Bader's analysis of the density", "program": "our DFT code", "known_error": "In our tests on over 100 crystals, our DFT code's and VASP's mean charges of an element differed by 0.01 e in the median, and by about 0.3 e at most, in perchlorates, where our DFT code's match a calculation with all the electrons."}, "notes": ["Sites are numbered by element in the order of the structure's list, and are given only where an element's atoms differ by 0.05 e or more.", "A Bader charge is not an oxidation state: in a salt it's usually smaller, and in an alloy it also counts how the atoms share the space.", "Our own script averages the atoms' charges, and gives any maximum of the density on a bond between two like atoms of a non-metal or metalloid to those atoms.", "Electrons between the atoms, as in an electride, count as an atom's unless the density has a maximum there.", "The values leave out spin–orbit coupling."], "caution": "The crystal's structure or ground state is in some doubt; see the notes after the results.", "values": {"mean_charges_e": {"Ba": 0.97, "Rh": -1.9, "Pt": -1.87, "Sn": -2.09}, "charges_of_unlike_sites_e": {"Ba1": 0.75, "Ba2": 1.13, "Ba3": 0.99}, "mean_basin_volumes_Å3": {"Ba": 41.7, "Rh": 45.1, "Pt": 51.0, "Sn": 75.0}}, "structure": {"cell": {"a": 10.496, "b": 10.851, "c": 9.76}, "sites": [["Ba", "4i", 0, 0.2978, 0], ["Ba", "4j", 0, 0.3174, 0.5], ["Ba", "8o", 0.1998, 0, 0.2218], ["Rh", "2a", 0, 0, 0], ["Pt", "4l", 0, 0.5, 0.2446], ["Sn", "2d", 0, 0, 0.5]], "relaxed_in": "r²SCAN", "starting_structure": "a calculated one from the Alexandria database"}, "ground_state": {"method": "r²SCAN", "program": "our DFT code", "energy_above_hull_meV_per_atom": 91, "magnetic_order": "none"}, "notes_on_the_results": {"notes": ["The remaining notes are on the crystal's structure and ground state.", "The crystal's relaxation began in space group P2/m with 12 atoms in the primitive cell, and ended within 0.03 Å of the higher symmetry of space group Cmmm.", "No moments are counted, by the atomic spheres and the net moment, but the run that gives the ground state's energy is spin-polarised, which the real crystal may not be. Its spin density's absolute value adds up to 0.08 μB per atom. Other results here may be for a state without spin."]}, "run_times": {"this_property": ["Our DFT code, r²SCAN single point with Bader charges (12 atoms, 168 k-points): 30 s on 16 vCPUs (AMD EPYC)."]}}